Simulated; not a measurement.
{"material": "amorphous Si₅₂Sr₃₅Ca₁₃ oxide", "family": "silicate glasses and oxynitrides", "design": {"base": "Si", "second": "Sr", "second_percent": 35, "third": "Ca", "third_percent": 13, "fourth": null, "fourth_percent": 0, "nitrogen": 0}, "nominal_atomic_percent": {"Ca": 5.16, "O": 60.32, "Si": 20.63, "Sr": 13.89}, "method": "One cell of this glass, which learned potentials quenched from the melt and DFT then relaxed. One cell's values scatter about the glass's. Springs kept the hot anions from pairing. So fast a quench leaves more disorder than a real glass has, and the composition may really crystallise or unmix. VASP then calculated the cells in r²SCAN+rVV10 at one k-point, without spin. A cell counts as relaxed if no force is over 0.15 eV/Å. A learned potential proposes how the ions follow a strain or a field, and directions in which it slides are pinned. That can leave one cell's modulus a fifth too high. The moduli are Voigt's averages, an upper bound. Neighbours are counted within 1.32 times the cation's usual distance to its three nearest anions, and their means are over the cations. The mean bond length averages each kind of bond's median. The formation energy is from the elements' crystals and molecules, whose runs had their own cutoff and k-meshes, with no correction. The electrons' responses are plain r²SCAN's. The spectrum is of independent electrons on a finer mesh, with the empty bands raised by HSE06's shift. Tauc's line is fitted where α is 30,000 to 200,000 per cm, and no gap is given where it ends well below the cells' lowest transitions. The index is at 633 nm, from ε∞ in a finite field, with that spectrum's dispersion.", "check_against_measurements": {"summary": "Against measurements on dense films and bulk glasses of oxides and oxynitrides, this method's mean error, and its root-mean-square error in a change, were: density 1% low and 5% (45 cases); Young's modulus 18% low and 21% (29 cases); index 1% high and 3% (34 cases); dielectric constant κ 3% low and 37% (76 cases); Tauc gap 13% low and 23% (31 cases, and 1 with no value). Over amorphous materials of all sorts, they were 1% high and 2% for 50 bond lengths, and 1% high and 13% for 53 coordination numbers. No formation energy or thermal conductivity was compared.", "properties": {"density": {"bar": "met", "least_change_taken_as_resolved": "12%"}, "Young's modulus": {"bar": "missed, with an error in a change of 21% (23% among films), against a bar of 11% and 64% for predicting no change", "least_change_taken_as_resolved": "26%"}, "refractive index": {"bar": "missed, with an error in a change of 4.1% among films, against a bar of 3.5% and 19% for predicting no change", "least_change_taken_as_resolved": "7%"}, "dielectric constant κ": {"bar": "missed, with an error in a change of 37% (45% among films), against a bar of 15% and 90% for predicting no change", "least_change_taken_as_resolved": "57%"}, "Tauc gap": {"bar": "missed, with an error in a change of 23%, against a bar of 9% and 39% for predicting no change", "least_change_taken_as_resolved": "26%"}, "mean bond length": {"bar": "missed, with an error in a change of 2.7% among films, against a bar of 2% and 22% for predicting no change", "least_change_taken_as_resolved": "4%"}, "mean coordination number": {"bar": "missed, with an error in a change of 13% (15% among films), against a bar of 10% and 69% for predicting no change", "least_change_taken_as_resolved": "17%"}}}, "atoms_in_the_cell": {"Ca": 5, "O": 61, "Si": 21, "Sr": 14}, "density_g_per_cm3": 3.36, "youngs_modulus_gpa": 65.957, "mean_coordination": 5.275, "mean_bond_length_angstrom": 2.174, "formation_energy_ev_per_atom": -3.194, "bulk_modulus_gpa": 53.368, "shear_modulus_gpa": 25.485, "failures": [], "structure_from_the_learned_potential": {"cubic_cell_side_angstrom": 11.44, "positions_angstrom": {"Ca": [[6.682, 2.13, 2.363], [10.227, 7.071, 8.473], [3.753, 0.812, 4.363], [0.465, 2.454, 4.738], [9.032, 7.642, 1.192]], "O": [[5.174, 8.48, 2.707], [1.667, 4.39, 4.799], [1.828, 8.082, 10.399], [2.831, 3.678, 2.611], [11.038, 1.022, 10.428], [8.276, 0.612, 1.82], [4.042, 3.233, 4.941], [8.219, 3.722, 2.439], [3.41, 10.236, 5.328], [4.443, 1.57, 2.247], [10.895, 3.325, 6.45], [10.891, 0.693, 7.807], [6.945, 7.611, 0.278], [5.309, 3.78, 9.496], [7.844, 3.334, 9.468], [3.668, 5.767, 3.887], [6.122, 1.885, 4.679], [6.268, 4.698, 4.738], [8.373, 8.146, 6.868], [1.259, 10.09, 3.128], [8.733, 9.88, 0.329], [2.064, 1.272, 6.156], [6.428, 2.5, 0.133], [0.71, 8.072, 7.938], [3.056, 0.145, 8.306], [6.435, 6.965, 9.221], [5.118, 10.093, 7.283], [8.628, 2.009, 7.31], [8.907, 4.7, 7.461], [10.794, 3.47, 2.907], [4.522, 7.79, 5.996], [10.436, 9.457, 5.912], [10.861, 6.073, 6.466], [1.193, 5.694, 0.104], [9.829, 5.9, 2.532], [8.683, 10.989, 6.894], [4.684, 10.078, 9.9], [5.655, 1.283, 8.652], [6.221, 10.713, 0.57], [10.738, 7.539, 10.957], [1.209, 7.956, 1.435], [3.577, 2.764, 7.888], [4.608, 6.449, 11.283], [5.992, 9.826, 4.886], [10.335, 3.076, 9.078], [0.916, 7.564, 4.05], [7.265, 7.56, 4.042], [7.567, 9.787, 2.732], [11.267, 0.156, 1.604], [2.85, 2.51, 0.282], [5.912, 3.29, 6.907], [1.36, 2.126, 8.707], [10.193, 0.959, 5.227], [1.963, 1.23, 2.705], [9.319, 4.746, 4.788], [2.377, 10.809, 0.792], [2.954, 9.038, 8.195], [2.63, 6.34, 8.48], [6.86, 5.094, 11.171], [10.456, 8.735, 2.666], [9.68, 9.363, 8.683]], "Si": [[0.817, 7.23, 11.412], [9.468, 4.425, 3.14], [1.369, 11.279, 1.929], [2.05, 7.787, 8.776], [2.486, 1.574, 7.673], [8.929, 3.294, 8.295], [4.0, 10.236, 8.49], [3.116, 4.31, 4.118], [5.16, 2.73, 8.243], [0.611, 8.586, 2.862], [6.149, 6.553, 10.763], [4.659, 9.348, 5.797], [3.046, 2.255, 1.828], [9.694, 0.887, 6.721], [6.638, 3.644, 10.514], [9.323, 9.439, 7.094], [6.453, 8.875, 3.567], [10.118, 4.673, 6.234], [5.681, 3.34, 5.257], [7.647, 10.644, 1.273], [11.275, 1.733, 9.048]], "Sr": [[7.142, 9.306, 9.876], [9.963, 2.136, 0.892], [10.948, 10.129, 10.779], [3.034, 4.724, 10.299], [1.219, 10.178, 6.487], [6.58, 0.501, 6.567], [4.629, 0.833, 11.063], [6.505, 6.528, 6.655], [4.043, 8.874, 0.635], [9.782, 10.87, 3.478], [9.696, 7.373, 4.68], [0.9, 5.438, 2.532], [2.094, 6.532, 5.96], [5.779, 6.042, 2.699]]}}, "structure_relaxed_by_dft": {"cubic_cell_side_angstrom": 11.393, "positions_angstrom": {"Ca": [[6.645, 2.133, 2.36], [10.147, 7.042, 8.46], [3.744, 0.785, 4.318], [0.478, 2.441, 4.707], [8.982, 7.64, 1.203]], "O": [[5.144, 8.428, 2.723], [1.66, 4.383, 4.79], [1.838, 8.09, 10.386], [2.85, 3.704, 2.593], [11.02, 1.043, 10.411], [8.214, 0.608, 1.83], [4.026, 3.205, 4.93], [8.202, 3.703, 2.407], [3.445, 10.162, 5.283], [4.413, 1.571, 2.227], [10.851, 3.299, 6.427], [10.84, 0.672, 7.804], [6.909, 7.6, 0.264], [5.277, 3.781, 9.455], [7.804, 3.302, 9.428], [3.676, 5.763, 3.913], [6.079, 1.813, 4.664], [6.273, 4.616, 4.632], [8.334, 8.08, 6.809], [1.264, 10.096, 3.164], [8.679, 9.865, 0.293], [2.056, 1.245, 6.097], [6.375, 2.487, 0.14], [0.635, 8.115, 7.974], [3.036, 0.14, 8.257], [6.381, 6.925, 9.167], [5.115, 10.022, 7.269], [8.584, 1.99, 7.268], [8.856, 4.686, 7.416], [10.776, 3.469, 2.896], [4.543, 7.712, 5.989], [10.386, 9.416, 5.883], [10.835, 6.058, 6.46], [1.201, 5.692, 0.135], [9.803, 5.896, 2.511], [8.641, 10.937, 6.84], [4.628, 10.017, 9.869], [5.628, 1.28, 8.626], [6.151, 10.658, 0.59], [10.697, 7.536, 10.95], [1.244, 7.951, 1.466], [3.575, 2.752, 7.799], [4.587, 6.393, 11.273], [6.034, 9.741, 4.889], [10.292, 3.074, 9.033], [0.932, 7.573, 4.08], [7.256, 7.468, 3.993], [7.555, 9.703, 2.7], [11.2, 0.148, 1.604], [2.81, 2.523, 0.263], [5.915, 3.295, 6.87], [1.366, 2.139, 8.655], [10.196, 0.946, 5.207], [1.931, 1.272, 2.703], [9.296, 4.739, 4.764], [2.385, 10.797, 0.815], [2.922, 8.987, 8.116], [2.545, 6.319, 8.462], [6.862, 5.079, 11.126], [10.43, 8.718, 2.659], [9.558, 9.32, 8.661]], "Si": [[0.829, 7.233, 0.004], [9.442, 4.418, 3.117], [1.354, 11.263, 1.936], [1.995, 7.783, 8.757], [2.475, 1.566, 7.614], [8.882, 3.279, 8.251], [3.966, 10.176, 8.447], [3.116, 4.301, 4.118], [5.146, 2.73, 8.201], [0.629, 8.585, 2.881], [6.118, 6.524, 10.717], [4.685, 9.271, 5.78], [3.019, 2.273, 1.813], [9.664, 0.872, 6.693], [6.606, 3.629, 10.475], [9.262, 9.387, 7.058], [6.451, 8.799, 3.554], [10.092, 4.66, 6.212], [5.669, 3.29, 5.217], [7.593, 10.597, 1.263], [11.241, 1.739, 9.019]], "Sr": [[7.085, 9.282, 9.8], [9.918, 2.134, 0.906], [10.889, 10.099, 10.692], [2.994, 4.703, 10.26], [1.219, 10.121, 6.36], [6.54, 0.474, 6.56], [4.575, 0.824, 11.019], [6.518, 6.428, 6.606], [4.029, 8.842, 0.655], [9.714, 10.836, 3.471], [9.671, 7.343, 4.661], [0.91, 5.44, 2.545], [2.138, 6.527, 5.943], [5.744, 5.996, 2.639]]}}, "run_times": ["melt and quench on the learned potential PET-MAD-S 1.6 (with VASP's single points, to correct its pressure), 6 runs (98 to 103 atoms): 4,469 to 6,428 s each on 4 vCPUs (AMD EPYC).", "r²SCAN+rVV10 relaxation in VASP, 6 runs (98 to 103 atoms): 410 to 1,297 s each on 16 vCPUs (AMD EPYC).", "r²SCAN response to a field in VASP, 4 runs (98 to 101 atoms): 1,320 to 2,485 s each on 16 vCPUs (AMD EPYC, Intel Xeon).", "r²SCAN+rVV10 force constants in VASP, 4 runs (98 to 101 atoms): 682 to 1,134 s each on 16 vCPUs (AMD EPYC).", "r²SCAN+rVV10 elastic constants in VASP, 5 runs (98 to 101 atoms): 797 to 1,957 s each on 16 vCPUs (AMD EPYC).", "HSE06 levels in VASP, 4 runs (98 to 101 atoms): 187 to 244 s each on 16 vCPUs (AMD EPYC, Intel Xeon).", "r²SCAN optical spectrum in VASP, 4 runs (98 to 101 atoms): 752 to 1,044 s each on 16 vCPUs (AMD EPYC, Intel Xeon).", "r²SCAN+rVV10 elastic constants in VASP, with no result: 1,032 s on 16 vCPUs (AMD EPYC)."]}